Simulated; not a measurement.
{"formula": "Zr2Fe2Al", "space_group": "Cmmm", "property": "magnetocrystalline anisotropy and orbital moments", "method": {"name": "r²SCAN with spin–orbit coupling, in the projected form, by second variation, summed by tetrahedra", "program": "dft", "known_error": "On 20 ferromagnetic metals in our tests, given their measured structures and orders, it had the measured easy direction for 16 and the anisotropy constant within a factor of two for 10, but another order can reverse its sign. r²SCAN has no unique form for spins that can tilt. On 60 random magnets with small cells, in the DFT code but with smearing, older PAW data and coarser k-meshes, the spin–orbit part in its multicollinear form, which we trust less, differed from the projected form's by a median of 21%, and had the other sign for 6. In the projected form, second variation came within 10% of self-consistent runs for 56 of the 58 of those that had both."}, "notes": ["The anisotropy field is 2K/M, the magnetic hardness is √(K/μ₀M²), and the bound on the energy product is for a coercivity as large as that field.", "The anisotropy is for 0 K, and includes the dipolar energy. We haven't tested the orbital moments against measurements.", "The remaining notes are on the crystal's structure and ground state.", "r²SCAN puts the magnetic metals Cr, Fe and Co too low in energy beside many of their compounds, so one that has been made can seem unstable, most of all where that element is among its competing phases.", "r²SCAN can give a metal moments that are too large, or that the real one lacks, and can choose the wrong order."], "structure": {"cell": {"a": 3.616, "b": 13.663, "c": 3.463}, "sites": [["Zr", "4i", 0, 0.1269, 0], ["Fe", "4j", 0, 0.3041, 0.5], ["Al", "2c", 0.5, 0, 0.5]], "relaxed_in": "r²SCAN", "starting_structure": "a guess, made by putting other elements into a structure that a learned potential had relaxed, and scaling its cell"}, "values": {"anisotropy_constant_MJ_per_m3": 1.37, "anisotropy_energy_meV_per_magnetic_atom": 0.37, "easy_axis": "c", "hard_axis": "b", "direction_is_clear_of_the_k_point_error": true, "anisotropy_field_T": 7.9, "magnetic_hardness_parameter": 3.0, "bound_on_the_energy_product_kJ_per_m3": 38, "spin_magnetisation_T": 0.44, "orbital_moments_μB": {"spins along c": {"Zr": -0.012, "Fe": 0.049, "Al": -0.002}, "spins along a": {"Zr": -0.013, "Fe": 0.046, "Al": -0.002}}}, "ground_state": {"method": "r²SCAN", "program": "dft", "energy_above_hull_meV_per_atom": 169, "magnetic_order": "ferromagnetic"}, "notes_on_the_results": {"notes": ["Spin–orbit coupling is added to the collinear state by second variation. In r²SCAN the spin moments within atomic spheres are Zr −0.30, Fe 2.22 μB. The magnetic atoms are taken to be those of Fe.", "The easiest direction is c. Spins along a cost 0.365 meV per magnetic atom more, and along b, the hardest, 0.531. The barrier between the first two is K = 1.37 MJ/m³, to within about 0.03 from the k-points and how they are summed.", "In meV per magnetic atom, the energy along a less that along c is made of +0.380 from spin–orbit coupling in second variation with smearing, +0.014 from removing the smearing and −0.028 from the dipolar fields between the atoms (without a sample's shape). Half the change in each element's spin–orbit energy is Zr +0.022, Fe +0.355, Al +0.001. That splits what two elements cause together equally between them, and would add up to the first part if second order were exact.", "Orbital moments are means over a site's atoms, projected on orthogonalised (Löwdin) atomic orbitals, in second variation, and positive where parallel to the atom's spin.", "The dipolar part is summed over the spin density of the run without spin–orbit coupling. It leaves out each atom's field on itself, taking an atom to be all the points that lie nearest to it. With touching spheres as the atoms, it would be −0.030 meV per magnetic atom, in place of −0.028.", "In its projected form, r²SCAN sees the spin density only along the direction that is being tested, so a tilt of the spins away from that direction has no exchange field.", "The finest k-mesh has 4,320 points. The directions' energies are summed on it by tetrahedra, which have no smearing but converge more slowly with the k-mesh. The density, the spin and orbital moments and the elements' shares have a Gaussian smearing of 0.1 eV. The PAW data and the cutoff, of 561 eV, are the defaults of the DFT code."]}, "run_times": {"this_property": ["r²SCAN single point (5 atoms, 540 k-points, spin-polarised): 25 s on 4 vCPUs (Intel Xeon).", "NumPy and SciPy, dipolar sum over the spin density: 3 s on 4 vCPUs (Intel Xeon).", "r²SCAN single point with force-theorem magnetic anisotropy, continued from the converged state (5 atoms, 540 k-points, 4,320-point k-mesh for the non-self-consistent bands, spin-polarised): 2.8 min on 4 vCPUs (Intel Xeon).", "Together these used 13 vCPU-minutes."]}}